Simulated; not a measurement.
{"formula": "Ni14SnSb", "space_group": "P4/mmm", "property": "relaxed structure and formation energy", "method": {"name": "r²SCAN", "program": "dft", "known_error": "On magnetic metals in our tests, it missed measured formation enthalpies by 0.08 eV per atom and volumes by 2% on average. Its competing phases and elements may have used any of our builds. Put on one zero, their energies agreed within 0.13 meV per atom in nine of ten, but about one magnetic run in fifty ended in another state."}, "notes": ["A learned potential took the relaxation's first steps, and DFT finished it. No distortion of lower symmetry was looked for, except any that an order of spins or orbitals brings, so the crystal may be unstable against one.", "The values with spin–orbit coupling rest on a further run, with no atom moved and the spins started along c. All the others leave it out.", "The hull is built from a list of measured and predicted phases of these elements, in the same method. Most of those were relaxed by a learned potential and then loosely by DFT, which in a few left the potential's cell as it was.", "In our tests the cohesive energies of 22 transition metals missed by 0.4 eV per atom on average, and a compound carries its elements' errors in proportion.", "The states at the Fermi level are averaged over about 0.1 eV.", "A label such as Ni1 counts that element's sites, in the structure's order.", "The formation energy is relative to ferromagnetic fcc Ni, grey Sn and rhombohedral Sb.", "Our list of phases has no other structure of this formula, so none was compared.", "r²SCAN puts grey tin, the reference for Sn, about 0.1 eV per atom too far below white tin, the metal (against the real difference in Mehl et al., arXiv:2010.07168). So a metal's formation energy can be about 0.1 eV too high for each Sn atom, as our fit to measured intermetallics also finds, with a wide scatter. That changes its energy above the hull only where elemental Sn is a competing phase.", "r²SCAN can give a metal moments that are too large, or that the real one lacks, and can choose the wrong order."], "caution": "Some of these results are doubtful; see the notes after them.", "structure": {"cell": {"a": 5.104, "c": 7.118}, "sites": [["Ni", "1a", 0, 0, 0], ["Ni", "1c", 0.5, 0.5, 0], ["Ni", "2e", 0, 0.5, 0.5], ["Ni", "2f", 0, 0.5, 0], ["Ni", "8r", 0.2504, 0.2504, 0.2324], ["Sn", "1b", 0, 0, 0.5], ["Sb", "1d", 0.5, 0.5, 0.5]], "relaxed_in": "r²SCAN", "before_relaxation": {"source": "a calculated one from the Alexandria database", "space_group": "P4/mmm", "cell": {"a": 5.184, "c": 7.107}, "sites": [["Ni", "1a", 0, 0, 0], ["Ni", "1c", 0.5, 0.5, 0], ["Ni", "2e", 0, 0.5, 0.5], ["Ni", "2f", 0, 0.5, 0], ["Ni", "8r", 0.2506, 0.2506, 0.234], ["Sn", "1b", 0, 0, 0.5], ["Sb", "1d", 0.5, 0.5, 0.5]]}}, "values": {"formation_energy_eV_per_atom": -0.016, "energy_above_hull_meV_per_atom": 50, "cohesive_energy_eV_per_atom": 4.45, "band_gap_eV": 0.0, "states_at_fermi_level_per_eV_per_atom": 0.95, "unenhanced_sommerfeld_coefficient_mJ_per_K2_per_mol_of_atoms": 2.24, "density_g_per_cm3": 9.51, "volume_Å3_per_atom": 11.59, "magnetic_order": "antiferromagnetic", "kind_of_order_is_decided_in_this_method": false, "net_moment_μB_per_formula_unit": 0.0, "formation_energy_with_spin_orbit_eV_per_atom": -0.015, "band_gap_with_spin_orbit_eV": 0.0, "states_at_fermi_level_with_spin_orbit_per_eV_per_atom": 0.97, "dimensions_of_bonding": 3, "is_polar": false, "nearest_neighbours_Å": {"Ni–Ni": 2.45, "Ni–Sb": 2.55, "Ni–Sn": 2.55}, "neighbours": {"Ni1, Ni2 and Ni4": "12 Ni at 2.45 to 2.55 Å [cuboctahedron]", "Ni3": "2 Sn at 2.55 Å, 2 Sb at 2.55 Å and 8 Ni at 2.62 Å [cuboctahedron]", "Ni5": "10 Ni at 2.45 to 2.62 Å, 1 Sb at 2.62 Å and 1 Sn at 2.63 Å [cuboctahedron]", "Sn": "12 Ni (4 at 2.55 and 8 at 2.63 Å) [cuboctahedron]", "Sb": "12 Ni (4 at 2.55 and 8 at 2.62 Å) [cuboctahedron]"}, "shortest_distances_of_other_pairs_Å": {"Sn–Sb": 3.61}, "lowest_mixture_of_other_formulas": [{"formula": "Ni", "share_of_atoms": 0.719}, {"formula": "Ni3Sn2", "space_group": "Pnma", "share_of_atoms": 0.156, "formation_energy_eV_per_atom": -0.215, "structure_is_from": "the Materials Project"}, {"formula": "NiSb", "space_group": "P6_3/mmc", "share_of_atoms": 0.125, "formation_energy_eV_per_atom": -0.255, "structure_is_from": "the Materials Project"}], "energy_above_that_mixture_meV_per_atom": 50}, "notes_on_the_results": {"notes": ["The magnetic order is undecided, since the lowest states are too close to rank with confidence."]}, "run_times": {"relaxation_and_ground_state": ["The learned potential PET-OMat, first guess at the structure, which DFT may not use (16 atoms): 8 s on 4 vCPUs (AMD EPYC).", "r²SCAN single point, 11 runs (16 atoms): from 19 s (245 k-points, light settings) to 47 s (245 k-points, spin-polarised, light settings) on 4 vCPUs (Intel Xeon), summing to 6.9 min.", "r²SCAN single point, 6 runs: from 18 s (16 atoms, 245 k-points, spin-polarised, light settings) to 3.0 min (32 atoms, 588 k-points, spin-polarised) on 16 vCPUs (Intel Xeon), summing to 5.9 min.", "r²SCAN relaxation, 4 runs: from 12 s (16 atoms, 200 k-points, 7 steps) to 1.8 min (32 atoms, 588 k-points, spin-polarised, 4 steps) on 16 vCPUs, summing to 3.3 min.", "r²SCAN single point with band energies (32 atoms, 588 k-points, bands at 85 k-points, spin-polarised): 3.0 min on 16 vCPUs (Intel Xeon).", "r²SCAN single point with density of states (32 atoms, 50 k-points, 400-point k-mesh for the density of states, spin-polarised): 42 s on 16 vCPUs (Intel Xeon).", "r²SCAN+SOC single point with density of states (32 atoms, 50 k-points, 400-point k-mesh for the density of states): 1.8 min on 16 vCPUs (AMD EPYC).", "Together these used 4.4 vCPU-hours."]}}